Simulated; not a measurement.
{"formula": "Al2Si4O11", "space_group": "P-1", "property": "point defect", "of": {"defect": "P on Si's site", "site": ["Si", "2i", 0.2324, 0.5103, 0.7021]}, "method": {"name": "HSE06 supercell at one k-point, with the atoms held where r²SCAN+rVV10 left them after a search in PBEsol, and corrected for its size", "program": "VASP 6.6.1, with our DFT code for the band gap and the permittivities, and pydefect 0.10.1 for the correction", "known_error": "Twenty donors' levels were 0.13 eV from measured ones on average, but the eight deeper than 0.1 eV were 0.3 off and the worst 1.2."}, "notes": ["Only the nearest neighbours are listed, so longer bonds may be left out.", "The remaining notes are on the crystal's structure and ground state.", "The gap in r²SCAN+rVV10 is typically 20 to 30% too narrow, by our tests."], "caution": "Some of these results are doubtful; see the notes after them.", "values": {"host_band_gap_eV": 6.12, "stable_charges": [1, -1], "transition_levels": [{"charges": "+1/-1", "above_valence_band_eV": 4.59, "below_conduction_band_eV": 1.53}]}, "structure": {"cell": {"a": 5.182, "b": 5.189, "c": 9.364, "alpha": 85.86, "beta": 79.27, "gamma": 61.36}, "sites": [["Al", "2i", 0.1879, 0.1873, -0.0002], ["Si", "2i", 0.2324, 0.5103, 0.7021], ["Si", "2i", 0.4129, 0.137, 0.2993], ["O", "1a", 0, 0, 0], ["O", "2i", 0.0613, 0.2812, 0.3687], ["O", "2i", 0.1163, 0.4895, 0.8749], ["O", "2i", 0.3998, 0.1813, 0.6319], ["O", "2i", 0.461, 0.6432, 0.6755], ["O", "2i", 0.449, 0.0757, 0.1259]], "relaxed_in": "r²SCAN+rVV10", "starting_structure": "a measured one from the Crystallography Open Database"}, "ground_state": {"method": "r²SCAN+rVV10", "program": "our DFT code", "energy_above_hull_meV_per_atom": 56, "magnetic_order": "none"}, "notes_on_the_results": {"notes": ["Charges from +1 to −1 were calculated, in a supercell of 68 atoms whose images lie 10.4 Å apart. There, at one mean-value k-point, away from Γ, VASP relaxed ten defect structures with PBEsol, and then, with r²SCAN+rVV10, the best at each charge that the defect held. A relaxation stops, often at its first step in the second functional, once it is predicted to gain under 4 meV more in the first or 8 meV in the second, and that gain is counted. One that runs out of steps may have up to 50 meV left. The size correction (after Kumagai and Oba) uses a static permittivity of 4.1 to 5.8 by axis. Of two sites it is on the one that is lowest at a charge of +1, by 0.02 eV in PBEsol. Its other charges were started only there, and on another site its levels may differ.", "VASP then ran HSE06 on three of the defect's structures and on the perfect cell, with the atoms held. Those are the states that were stable in r²SCAN or might become so, and the hybrid hasn't tested any other charge. The valence-band top is the perfect cell's highest level, moved by r²SCAN's step from its k-point to the true top, and the gap of 6.1 eV is HSE06's by our DFT code.", "As the Fermi level rises through the gap, the defect's charge goes from +1 to −1. (+1/−1) lies 4.59 eV above the valence-band top and 1.53 eV below the conduction-band bottom. It takes more than one electron at once (negative U), and there the charge 0 lies 0.34 eV higher.", "Counting from the valence-band top, the study from r²SCAN+rVV10's energies, in the same gap, has (+1/−1) at 4.50 eV.", "At a charge of +1, it has 4 O at 1.54 Å, where Si had 4 O at 1.62 Å. At a charge of −1, it has 3 O at 1.67 to 1.74 Å, where Si had 4 O at 1.62 Å (of which 1 O is now 2.09 Å away), and lies 0.5 Å off the site, and 2 O atoms have moved 0.7 to 0.8 Å off their sites.", "HSE06 often makes so wide a gap too narrow, by a few tenths of an eV or, in the widest, by over 2 eV, so levels may lie further from one edge or both than is given, and one just inside the true gap may be missed."]}, "run_times": {"this_property": ["Our DFT code, r²SCAN single point (17 atoms, 60 k-points): 8 s on 4 vCPUs (AMD EPYC).", "Our DFT code, r²SCAN single point (17 atoms, 196 k-points): 7 s on 16 vCPUs (AMD EPYC).", "Our DFT code, r²SCAN single point with band energies, 2 runs (17 atoms): 7 s (60 k-points, bands at 132 k-points) and 7 s (108 k-points, bands at 4 k-points) on 16 vCPUs (AMD EPYC).", "Our DFT code, r²SCAN single point with band energies (17 atoms, 60 k-points, bands at 7 k-points): 7 s on 4 vCPUs (AMD EPYC).", "Our DFT code, HSE06 single point with band energies (17 atoms, 30 k-points, bands at 1 k-point): 54 s on 16 vCPUs (AMD EPYC).", "Our DFT code, r²SCAN DFPT Γ-point phonons, permittivity and Born charges with their ground state (17 atoms, 60 k-points, further k-points of its own for the field's response): 27 s on 16 vCPUs (AMD EPYC).", "pydefect, finite-size charge corrections, 11 runs: 2 to 3 s each on 4 vCPUs, summing to 25 s.", "Its runs, timed or not, include those on the perfect crystal, and the semilocal search for the defect's structures."]}}